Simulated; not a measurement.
{"step": "MoN(PF3)2* → Mo(PF3)2* + N*", "face": "β-Mo₂N(001)", "about": "Part of a network of reactions for the thermal atomic layer deposition of Mo2N on itself. The slab was cut from the crystal at rev-vdW-DF2's lattice (a = 4.244, c = 7.987 Å), and is 10.3 Å thick, with its lowest 67% of atoms held and Mo and N outermost. In rev-vdW-DF2 it had the lowest surface energy of 12 endings with the film's own formula, of 8 low-index faces that aren't polar, each in its smallest cell. In rev-vdW-DF2's tests of this slab with Cl, CO and an adatom, a finer k-mesh than the energies' moved an energy of adsorption by up to 0.03 eV (1.3%), a wider cell (where the site was the same) by 0.01 eV (0.4%), and more held layers by 0.01 eV (0.6%), where the percentages are of those energies' mean size. In rev-vdW-DF2 3.5% of the bulk crystal's phonon modes are imaginary, down to 125i cm⁻¹, so it may distort, though this slab didn't. By that functional's static energies this ending would take up more N wherever the film is stable, so a lone fragment here binds to a face that would probably be partly covered. Vibrations are taken on a rigid slab, so by the reduced mass the stretch of a bond to one of its N, other than H's, can be a quarter or more too low. The film is taken to be this form of the crystal, though it may grow in another, or be amorphous.", "method": "Plane-wave PAW DFT in our DFT code. rev-vdW-DF2 made the structures and vibrations, from starts that learned potentials proposed, and r²SCAN+rVV10, optB88-vdW and RPBE are single points on those structures. optB88-vdW is close kin to rev-vdW-DF2, so their agreement shows little, and RPBE has no dispersion, so it binds large fragments too weakly. A star marks what is adsorbed. Each fragment is alone in its cell on a clean face, where a film that grows is crowded and rough. Energies are electronic, with no zero-point energy unless they say so. The slab is Mo108N54, with its lowest 108 atoms held, in a cell of 1.62 nm² by 27.5 Å, with a dipole correction. Its k-mesh is 2×2 shifted for structures and 2×2 shifted for energies, which are extrapolated from a Gaussian smearing of 0.2 eV. Each energy had a search for lower electronic states. rev-vdW-DF2's also tested for a magnet, and the other methods have spin only where it found one. Wavenumbers are with the slab held still, so by the reduced mass the stretch of a bond to one of its atoms is too low, by up to about half where that atom is much the lighter. Reactants and products are each at their lowest found, and apart, from runs that aren't among those timed here. Atoms count as bonded within 1.22 times the sum of their covalent radii plus 0.1 Å, and hollows of different stacking aren't told apart.", "search": "The learned potential PET-MAD began 18 scans and 40 guesses with the bonds half made, and refined the lowest, which it also tried at 24 other places. Another learned potential climbed from 32 copies of the lowest tops. DFT tried 4 of the lowest paths, and a lower one may exist. Moves between sites and conformers are taken to be faster than the step. One calculator jumped between all these structures, which is the likely cause of any warning on its trajectory's energy.", "known_errors": ["Against 15 barriers of small molecules on Ru, Rh, Ir and NiAl, derived from measurements (three are those of functionals that match molecular beams, one of them RPBE), the mean absolute error was 0.41 eV (46% of the mean size) in rev-vdW-DF2, 0.50 (55%) in r²SCAN+rVV10, 0.35 (39%) in optB88-vdW and 0.16 (18%) in RPBE. On average rev-vdW-DF2 put the 7 from the gas 0.56 eV (77%) too low, the 5 splittings on the surface 0.29 eV (31%) too low and the 3 recombinations 0.28 eV (22%) too high. In rev-vdW-DF2, 29 differences between them of over 0.2 eV (0.87 on average) were 58% off, and 86% had the right sign. So rev-vdW-DF2 missed our pass mark (0.2 eV and 25%, with differences under 50% off and 85% right in sign). RPBE met it. Trends between faces are barely tested. No measured case had a halogen, a precursor or a large ligand, or was on Mo or a silicide.", "In all 26 whole reactions that were checked against tabulated enthalpies (of metal halides, carbonyls and RuO₄), all four methods put the way from the gaseous precursor to the film too far uphill, by a mean 1.6 to 1.9 eV a molecule (47% to 57% of the mean size). Their spread doesn't show this error, and how it's shared among the steps is unknown.", "A random 162 steps were searched again on PET-MAD alone, about three times as hard and from another seed. In rev-vdW-DF2 its top was over 0.1 eV lower (about 14% of a typical barrier) in 24, and that much higher in 11. Only 10 of the lower ones were converged saddles that lead to the products, and those were at most 0.5 eV lower.", "As a test of the program alone, VASP made r²SCAN+rVV10 single points on the same structures for 1099 steps of smaller fragments without spin. Its barriers differed from our DFT code's by a mean 0.004 eV (0.6% of their mean size), and by at most 0.03."], "outcome": "The top is a saddle that was converged on DFT's forces, with a negative curvature along its mode. DFT relaxations from its two sides gave the structures before and after it. Those could stop at 0.05 eV/Å, so either may be a shelf and no true minimum.", "top_above_the_reactants_eV": {"rev-vdW-DF2": 0.46, "r²SCAN+rVV10": 0.37, "optB88-vdW": 0.46, "RPBE": 0.64, "range": "0.27 eV, 56% of their mean size (0.09 eV without RPBE)"}, "reaction_energy_eV": {"rev-vdW-DF2": -0.39, "r²SCAN+rVV10": -0.36, "optB88-vdW": -0.35, "RPBE": -0.12, "range": "0.27 eV, 89% of their mean size (0.04 eV without RPBE)", "signs": "agree"}, "rates": {"about": "By transition-state theory, at kT/h over the highest in free energy of the top and the two sides, with no tunnelling, diffusion or count of equivalent paths. Where two fragments meet, a constant is per site, and is to be multiplied by both coverages. The adsorbate's atoms vibrate harmonically on a rigid slab, with imaginary modes and those under 50 cm⁻¹ raised to that, which understates the entropy of what is loosely bound.", "°C": [200, 300, 400], "forward": {"rev-vdW-DF2_zero_point_change_to_the_top_eV": -0.03, "rev-vdW-DF2_prefactor_over_the_top_at_300_°C_per_s": "2.5e+12", "log10_rate_constant_per_s": {"rev-vdW-DF2": [7.7, 8.6, 9.2], "r²SCAN+rVV10": [8.7, 9.4, 9.8], "optB88-vdW": [7.7, 8.6, 9.2], "RPBE": [5.8, 7.0, 7.8], "range": [2.9, 2.4, 2.0], "range_without_RPBE": [1.0, 0.8, 0.6]}}, "backward": {"rev-vdW-DF2_zero_point_change_to_the_top_eV": -0.02, "rev-vdW-DF2_prefactor_over_the_top_at_300_°C_per_s": "9.3e+12", "log10_rate_constant_per_s": {"rev-vdW-DF2": [4.0, 5.6, 6.7], "r²SCAN+rVV10": [5.3, 6.7, 7.6], "optB88-vdW": [4.5, 6.0, 7.1], "RPBE": [5.0, 6.4, 7.4], "range": [1.3, 1.1, 0.9], "range_without_RPBE": [1.3, 1.1, 0.9]}}}, "in_rev-vdW-DF2": {"apart": {"MoN(PF3)2*": "Mo to 4 Mo; F to 1 Mo (×3); P to 1 Mo (×2); N to 2 Mo", "Mo(PF3)2*": "Mo to 3 Mo and 1 N; F to 1 Mo (×4)", "N*": "N to 4 Mo"}, "along_the_path": {"before": {"eV_against_the_top_on_the_structures_mesh": -0.26, "parting_Mo1–N10_Å": 2.07, "bonded": "Mo to 4 Mo and 1 N; F to 1 Mo (×3); N to 2 Mo"}, "top": {"eV_against_the_top_on_the_structures_mesh": 0.0, "parting_Mo1–N10_Å": 2.76, "bonded": "Mo to 4 Mo and 1 N; F to 1 Mo (×4); N to 2 Mo"}, "after": {"eV_against_the_top_on_the_structures_mesh": -0.76, "parting_Mo1–N10_Å": 4.03, "bonded": "Mo to 3 Mo and 1 N; F to 1 Mo (×4); N to 4 Mo"}}, "at_the_top": {"bonds_to_the_slab_Å": {"Mo1–N(s)": [2.1], "Mo1–Mo(s)": [2.39, 2.94, 3.02, 3.3], "F2–Mo(s)": [2.32], "F5–Mo(s)": [2.45], "F6–Mo(s)": [2.45], "F9–Mo(s)": [2.35], "N10–Mo(s)": [1.87, 2.04]}, "own_bonds_Å": {"Mo1–P3": 2.29, "F2–P3": 1.71, "P3–F4": 1.6, "P3–F5": 1.69, "Mo1–P7": 2.3, "F6–P7": 1.7, "P7–F8": 1.6, "P7–F9": 1.71}, "bader_charge_e": -1.81, "bader_charges_e": {"Mo1": 0.56, "F2": -0.79, "P3": 1.78, "F4": -0.79, "F5": -0.8, "F6": -0.8, "P7": 1.73, "F8": -0.79, "F9": -0.8, "N10": -1.11}, "work_function_eV": {"clean": 4.16, "with_it": 4.7}, "d_band_centre_of_the_bonded_atoms_when_clean_eV": -0.31, "largest_move_of_a_slab_atom_Å": 0.39, "wavenumbers_cm-1": "100i 54 62 88 92 107 120 123 127 158 166 200 203 235 265 283 324 334 351 365 377 475 482 486 503 533 542 600 751 776", "structure_Å": "Mo1 0.00 0.00 1.58; F2 1.79 -3.02 2.00; P3 1.68 -1.35 2.34; F4 1.96 -1.64 3.89; F5 3.33 -1.24 2.01; F6 -3.49 -1.15 2.00; P7 -1.82 -1.20 2.31; F8 -2.09 -1.43 3.87; F9 -1.91 -2.88 2.00; N10 1.40 2.32 1.05; Mo(s) -0.05 -1.44 -0.33; Mo(s) 0.04 2.83 -0.13; N(s) -0.14 0.76 -0.38; Mo(s) -2.28 0.79 -0.25; Mo(s) 2.18 0.90 -0.18; Mo(s) 2.06 -3.47 -0.26; Mo(s) 4.14 -1.38 -0.30; Mo(s) -4.29 -1.37 -0.30; Mo(s) -2.20 -3.46 -0.25"}}, "notes": ["Whatever has over nine atoms other than H is in a wider cell than the rest. Each energy is taken against its own cell's clean slab."], "run_times": ["a search for a fragment's poses with the learned potential PET-MAD (172 atoms): 2,730 s on 16 vCPUs (Intel Xeon).", "a search for a step's saddles with the learned potential PET-MAD (172 atoms): 3,358 s on 16 vCPUs (AMD EPYC).", "rev-vdW-DF2 search for a saddle and its ends in our DFT code, with the learned potential PET-MAD choosing the steps, 2 runs (172 atoms): 2,702 to 4,087 s each on 16 vCPUs (AMD EPYC, Intel Xeon).", "rev-vdW-DF2 relaxation of a slab in our DFT code (162 atoms): 446 s on 16 vCPUs (Intel Xeon).", "rev-vdW-DF2 single point on a slab in our DFT code, with a search for lower electronic states, 3 runs (162 to 172 atoms): 73 to 807 s each on 16 vCPUs (AMD EPYC, Intel Xeon).", "r²SCAN+rVV10 single point on a slab in our DFT code, with a search for lower electronic states, 2 runs (162 to 172 atoms): 229 to 277 s each on 16 vCPUs (AMD EPYC).", "optB88-vdW single point on a slab in our DFT code, with a search for lower electronic states, 2 runs (162 to 172 atoms): 88 to 144 s each on 16 vCPUs (Intel Xeon).", "RPBE single point on a slab in our DFT code, with a search for lower electronic states, 2 runs (162 to 172 atoms): 68 to 157 s each on 16 vCPUs (AMD EPYC, Intel Xeon).", "searches for saddles and their ends with a learned potential, and not DFT (172 atoms): 33 s on one shared H100.", "rev-vdW-DF2 force constants of an adsorbate by finite differences in our DFT code, 2 runs (172 atoms): 1,527 to 1,650 s each on 16 vCPUs (AMD EPYC)."]}